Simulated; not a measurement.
{"material": "TiN(001) on NaF(110) (rock salt structure)", "family": "metal films on oxides and halides", "design": {"metal": "TiN(001)", "substrate": "NaF(110)"}, "interface": "TiN(001) on NaF(110) (rock salt structure)", "metal_structure": "rock salt", "model": "A clean film on a clean face, at 0 K. It is strained to a common cell with at least six of its atoms to a layer, and never to a smaller one or a multiple of that, even where the two lattices match, so it usually meets the face at many different sites. The work of adhesion is the work to part them, or twice the metal's surface energy if that is less. The contact angle follows from it by the Young–Dupré equation.", "method": "r²SCAN+rVV10 with PAW at 450 eV, in the DFT code. The learned potential PET-MAD searched for the face's reconstruction and the film's placing, and DFT relaxed the lowest that it found, with the ceramic's lower half held and the film's outer layers rigid. There is no dipole correction. Each material's crystal and surface energy, and an insulator's band edges, were calculated once beforehand, and aren't among this design's timed runs.", "check_against_measurements": {"summary": "The work of adhesion was compared with published wetting, mostly read at second hand (Harding 1970, Ogino 1973, Li 1992, Gladkikh 2015, and others). Nearly all is of liquid drops, whose works were divided by 0.78, the median ratio of the liquids' measured tensions to the calculated surface energies. On 46 pairs, changes were 0.73 J/m² off, against 0.84 for predicting none, but changes of substrate alone were no better than predicting none, and Fe, Co and Ni on silica came out about 1 J/m² too low. So the least change is supported only for a change of metal. A single contact angle, fitted to all pairs, does better, at 0.60. Pairs that reacted in the laboratory were left out, though some are allowed here, such as Ti on MgO. The angle was not scored, and the height and the barrier are unchecked. Three pairs that were found later, on Y₂O₃ and BaTiO₃, were missed by 0.4 to 0.6 J/m², and leave those figures nearly as they are. Only 16 of the listed crystals were compared, so the rest are unchecked, as are films of Sb, Bi and compounds.", "properties": {"work of adhesion": {"bar": "missed, with an error in a change of 0.73 J/m² where at most 0.45 was allowed, and 73% of signs right where 80% were needed", "least_change_taken_as_resolved": "0.8 J/m²"}}, "failed": {"a work of adhesion's change between two substrates": "an error in a change of 0.68 J/m², against a bar of 0.45 and 0.60 for predicting no change"}}, "warnings": ["The film is perfectly ordered, and none of its elements is let gather at a face. Its contact angle is only formal."], "work_of_adhesion_J_per_m2": 0.7, "work_to_part_J_per_m2": 0.7, "work_to_part_before_sides_relax_J_per_m2": 1.11, "work_to_part_by_PET_MAD_J_per_m2": 0.64, "given_back_as_sides_relax_J_per_m2": {"film": 0.1, "ceramic": 0.31}, "contact_angle_degrees": 128, "metal_surface_energy_J_per_m2": 1.78, "ceramic_surface_energy_mean_of_both_faces_J_per_m2": 0.83, "first_layer_above_highest_ceramic_atom_angstrom": 2.19, "first_layer_to_nearest_ceramic_atom": {"N–F": {"least_angstrom": 2.89, "mean_angstrom": 2.99, "film_atoms": 10, "film_atoms_near_the_least": 10, "near_means_within_angstrom": 0.35}, "N–Na": {"least_angstrom": 2.32, "mean_angstrom": 2.88, "film_atoms": 10, "film_atoms_near_the_least": 6, "near_means_within_angstrom": 0.35}, "Ti–F": {"least_angstrom": 2.18, "mean_angstrom": 2.86, "film_atoms": 10, "film_atoms_near_the_least": 6, "near_means_within_angstrom": 0.35}, "Ti–Na": {"least_angstrom": 3.09, "mean_angstrom": 3.18, "film_atoms": 10, "film_atoms_near_the_least": 10, "near_means_within_angstrom": 0.35}}, "in_the_top_angstrom_of_a_cell_of_the_bare_face": "1 F and 1 Na", "area_angstrom2": 88.6, "film_principal_strains": [0.0263, -0.0324], "angle_as_laid_between_film_shortest_in_plane_bond_and_face_shortest_repeat_degrees": 19.5, "k_mesh": [4, 2, 1], "electron_barrier_with_HSE06_edges_eV": 1.61, "ceramic_HSE06_gap_on_its_mesh_eV": 8.73, "barrier_range_over_the_middle_atoms_eV": 0.5, "barrier_definition": "The bulk's HSE06 conduction edge, lined up on the electrostatic potential at the slab's middle atoms, less the slab's r²SCAN+rVV10 Fermi level. The range is the span of those atoms' line-ups. That span is between single sites of a thin, relaxed slab, and isn't the mean's error. In 173 test designs the innermost atoms alone moved the mean by at most about 0.25 eV.", "bulk_HSE06_and_r2SCAN_edges_seconds_on_16_CPUs": 4, "structure_relaxed_by_PET_MAD": {"cell_angstrom": [[6.464, 0.0, 0.0], [0.0, 13.712, 0.0], [0.0, 0.0, 27.956]], "elements": ["F", "F", "F", "F", "F", "F", "Na", "Na", "Na", "Na", "Na", "Na", "F", "F", "F", "F", "F", "F", "Na", "Na", "Na", "Na", "Na", "Na", "F", "F", "F", "F", "F", "F", "Na", "Na", "Na", "Na", "Na", "Na", "F", "F", "F", "F", "F", "F", "Na", "Na", "Na", "Na", "Na", "Na", "F", "F", "F", "F", "F", "F", "Na", "Na", "Na", "Na", "Na", "Na", "F", "F", "F", "F", "F", "F", "Na", "Na", "Na", "Na", "Na", "Na", "Ti", "Ti", "Ti", "Ti", "Ti", "Ti", "Ti", "Ti", "Ti", "Ti", "N", "N", "N", "N", "N", "N", "N", "N", "N", "N", "Ti", "Ti", "Ti", "Ti", "Ti", "Ti", "Ti", "Ti", "Ti", "Ti", "N", "N", "N", "N", "N", "N", "N", "N", "N", "N", "Ti", "Ti", "Ti", "Ti", "Ti", "Ti", "Ti", "Ti", "Ti", "Ti", "N", "N", "N", "N", "N", "N", "N", "N", "N", "N", "Ti", "Ti", "Ti", "Ti", "Ti", "Ti", "Ti", "Ti", "Ti", "Ti", "N", "N", "N", "N", "N", "N", "N", "N", "N", "N"], "positions_angstrom": [[6.463, 2.282, 5.5], [6.463, 6.853, 5.5], [6.463, 11.424, 5.5], [3.231, 2.282, 5.5], [3.231, 6.853, 5.5], [3.231, 11.424, 5.5], [0.001, 13.709, 5.534], [0.001, 4.568, 5.534], [0.001, 9.138, 5.534], [3.233, 13.709, 5.534], [3.233, 4.568, 5.534], [3.233, 9.138, 5.534], [1.616, 13.71, 7.065], [1.616, 4.569, 7.065], [1.616, 9.139, 7.065], [4.848, 13.71, 7.065], [4.848, 4.569, 7.065], [4.848, 9.139, 7.065], [1.616, 2.283, 7.053], [1.616, 6.854, 7.053], [1.616, 11.424, 7.053], [4.848, 2.283, 7.053], [4.848, 6.854, 7.053], [4.848, 11.424, 7.053], [0.0, 2.285, 8.72], [0.0, 6.856, 8.72], [0.0, 11.427, 8.72], [3.232, 2.285, 8.72], [3.232, 6.856, 8.72], [3.232, 11.427, 8.72], [0.0, 0.0, 8.72], [0.0, 4.571, 8.72], [0.0, 9.141, 8.72], [3.232, 0.0, 8.72], [3.232, 4.571, 8.72], [3.232, 9.141, 8.72], [1.618, -0.01, 10.43], [1.502, 4.573, 10.504], [1.698, 9.146, 10.426], [4.86, 0.001, 10.278], [4.771, 4.598, 10.541], [4.836, 9.132, 10.425], [1.56, 2.316, 10.273], [1.61, 6.837, 10.361], [1.656, 11.417, 10.216], [4.794, 2.343, 10.313], [4.839, 6.837, 10.338], [4.901, 11.409, 10.264], [6.124, 2.104, 12.179], [6.463, 6.84, 12.07], [6.662, 11.389, 11.799], [3.064, 2.271, 11.839], [3.074, 7.029, 12.232], [3.715, 11.567, 12.166], [6.365, -0.124, 11.822], [6.388, 4.445, 12.226], [6.501, 9.177, 11.844], [3.344, 0.078, 11.794], [3.032, 4.588, 12.15], [3.289, 9.333, 12.081], [0.341, -0.566, 13.966], [1.737, 3.656, 13.979], [1.821, 9.845, 13.87], [3.148, 0.432, 13.97], [4.581, 4.657, 13.864], [5.52, 8.917, 13.881], [1.282, 1.591, 13.576], [1.382, 7.636, 13.639], [2.16, 11.985, 13.62], [4.258, 2.442, 13.616], [4.807, 6.829, 13.562], [5.605, 11.184, 13.645], [8.236, 10.144, 16.102], [5.618, 8.841, 16.104], [9.526, 7.444, 16.297], [6.909, 12.974, 16.12], [10.795, 11.572, 16.312], [8.238, 17.129, 16.068], [5.667, 15.694, 16.303], [9.545, 14.297, 16.113], [6.949, 19.791, 16.288], [10.845, 18.433, 16.093], [7.592, 8.106, 16.038], [5.003, 6.776, 16.01], [8.886, 19.155, 16.055], [6.264, 10.902, 16.017], [10.165, 9.514, 16.089], [7.582, 15.029, 16.033], [4.997, 13.634, 16.111], [8.878, 12.235, 16.031], [6.305, 17.751, 16.103], [10.206, 16.369, 16.019], [10.167, 9.513, 18.239], [7.568, 8.171, 18.224], [5.004, 6.778, 18.227], [8.846, 12.262, 18.214], [6.308, 10.879, 18.203], [10.154, 16.386, 18.207], [7.614, 15.006, 18.214], [4.998, 13.635, 18.246], [8.897, 19.087, 18.237], [6.298, 17.746, 18.243], [8.232, 10.2, 18.183], [5.642, 8.834, 18.186], [9.52, 7.456, 18.247], [6.934, 12.951, 18.191], [10.812, 11.573, 18.25], [8.236, 17.062, 18.181], [5.651, 15.691, 18.247], [9.53, 14.315, 18.191], [6.949, 19.804, 18.243], [10.829, 18.431, 18.182], [8.234, 10.206, 20.343], [5.649, 8.835, 20.343], [9.527, 7.464, 20.343], [6.942, 12.948, 20.343], [10.82, 11.577, 20.343], [8.234, 17.062, 20.343], [5.649, 15.691, 20.343], [9.527, 14.32, 20.343], [6.942, 19.804, 20.343], [10.82, 18.433, 20.343], [7.588, 8.149, 20.343], [5.002, 6.778, 20.343], [8.881, 19.119, 20.343], [6.295, 10.892, 20.343], [10.174, 9.52, 20.343], [7.588, 15.005, 20.343], [5.002, 13.634, 20.343], [8.881, 12.263, 20.343], [6.295, 17.748, 20.343], [10.174, 16.376, 20.343], [10.174, 9.52, 22.456], [7.588, 8.149, 22.456], [5.002, 6.778, 22.456], [8.881, 12.263, 22.456], [6.295, 10.892, 22.456], [10.174, 16.376, 22.456], [7.588, 15.005, 22.456], [5.002, 13.634, 22.456], [8.881, 19.119, 22.456], [6.295, 17.748, 22.456], [8.234, 10.206, 22.456], [5.649, 8.835, 22.456], [9.527, 7.464, 22.456], [6.942, 12.948, 22.456], [10.82, 11.577, 22.456], [8.234, 17.062, 22.456], [5.649, 15.691, 22.456], [9.527, 14.32, 22.456], [6.942, 19.804, 22.456], [10.82, 18.433, 22.456]]}, "structure_relaxed_by_DFT": {"cell_angstrom": [[6.464, 0.0, 0.0], [0.0, 13.712, 0.0], [0.0, 0.0, 27.956]], "elements": ["F", "F", "F", "F", "F", "F", "Na", "Na", "Na", "Na", "Na", "Na", "F", "F", "F", "F", "F", "F", "Na", "Na", "Na", "Na", "Na", "Na", "F", "F", "F", "F", "F", "F", "Na", "Na", "Na", "Na", "Na", "Na", "F", "F", "F", "F", "F", "F", "Na", "Na", "Na", "Na", "Na", "Na", "F", "F", "F", "F", "F", "F", "Na", "Na", "Na", "Na", "Na", "Na", "F", "F", "F", "F", "F", "F", "Na", "Na", "Na", "Na", "Na", "Na", "Ti", "Ti", "Ti", "Ti", "Ti", "Ti", "Ti", "Ti", "Ti", "Ti", "N", "N", "N", "N", "N", "N", "N", "N", "N", "N", "Ti", "Ti", "Ti", "Ti", "Ti", "Ti", "Ti", "Ti", "Ti", "Ti", "N", "N", "N", "N", "N", "N", "N", "N", "N", "N", "Ti", "Ti", "Ti", "Ti", "Ti", "Ti", "Ti", "Ti", "Ti", "Ti", "N", "N", "N", "N", "N", "N", "N", "N", "N", "N", "Ti", "Ti", "Ti", "Ti", "Ti", "Ti", "Ti", "Ti", "Ti", "Ti", "N", "N", "N", "N", "N", "N", "N", "N", "N", "N"], "positions_angstrom": [[6.463, 2.282, 5.5], [6.463, 6.853, 5.5], [6.463, 11.424, 5.5], [3.231, 2.282, 5.5], [3.231, 6.853, 5.5], [3.231, 11.424, 5.5], [0.001, 13.709, 5.534], [0.001, 4.568, 5.534], [0.001, 9.138, 5.534], [3.233, 13.709, 5.534], [3.233, 4.568, 5.534], [3.233, 9.138, 5.534], [1.616, 13.71, 7.065], [1.616, 4.569, 7.065], [1.616, 9.139, 7.065], [4.848, 13.71, 7.065], [4.848, 4.569, 7.065], [4.848, 9.139, 7.065], [1.616, 2.283, 7.053], [1.616, 6.854, 7.053], [1.616, 11.424, 7.053], [4.848, 2.283, 7.053], [4.848, 6.854, 7.053], [4.848, 11.424, 7.053], [0.0, 2.285, 8.72], [0.0, 6.856, 8.72], [0.0, 11.427, 8.72], [3.232, 2.285, 8.72], [3.232, 6.856, 8.72], [3.232, 11.427, 8.72], [0.0, 0.0, 8.72], [0.0, 4.571, 8.72], [0.0, 9.141, 8.72], [3.232, 0.0, 8.72], [3.232, 4.571, 8.72], [3.232, 9.141, 8.72], [1.582, 0.011, 10.358], [1.541, 4.579, 10.432], [1.678, 9.124, 10.35], [4.852, 0.02, 10.238], [4.807, 4.602, 10.439], [4.835, 9.113, 10.353], [1.525, 2.318, 10.319], [1.616, 6.838, 10.368], [1.688, 11.413, 10.315], [4.823, 2.35, 10.305], [4.829, 6.833, 10.381], [4.851, 11.411, 10.223], [6.219, 2.092, 12.068], [6.489, 6.817, 12.041], [6.476, 11.363, 11.675], [3.134, 2.304, 11.736], [3.103, 7.032, 12.15], [3.369, 11.604, 11.836], [6.345, -0.16, 11.815], [6.438, 4.396, 12.317], [6.512, 9.16, 11.787], [3.299, 0.121, 11.738], [3.044, 4.599, 12.126], [3.369, 9.353, 12.133], [0.456, -0.623, 13.892], [1.784, 3.602, 13.878], [1.733, 9.885, 13.655], [3.139, 0.461, 13.9], [4.614, 4.644, 13.751], [5.434, 8.918, 13.721], [1.218, 1.539, 13.625], [1.361, 7.685, 13.625], [2.352, 12.005, 13.679], [4.078, 2.504, 13.644], [4.808, 6.814, 13.563], [6.073, 11.023, 13.718], [8.233, 10.133, 16.121], [5.628, 8.82, 16.099], [9.536, 7.435, 16.228], [6.942, 12.96, 16.104], [10.818, 11.571, 16.239], [8.262, 17.124, 16.049], [5.672, 15.678, 16.236], [9.545, 14.294, 16.092], [6.948, 19.772, 16.213], [10.846, 18.426, 16.078], [7.596, 8.114, 16.003], [5.009, 6.766, 15.982], [8.89, 19.13, 16.032], [6.284, 10.878, 16.024], [10.17, 9.502, 16.061], [7.591, 15.012, 16.019], [5.011, 13.622, 16.078], [8.892, 12.231, 16.028], [6.312, 17.74, 16.075], [10.208, 16.363, 16.003], [10.181, 9.508, 18.194], [7.58, 8.156, 18.177], [5.01, 6.764, 18.179], [8.862, 12.25, 18.175], [6.311, 10.87, 18.174], [10.166, 16.375, 18.164], [7.623, 15.006, 18.171], [5.01, 13.628, 18.192], [8.897, 19.077, 18.194], [6.304, 17.729, 18.194], [8.241, 10.191, 18.167], [5.648, 8.821, 18.162], [9.527, 7.445, 18.189], [6.943, 12.945, 18.165], [10.822, 11.569, 18.193], [8.24, 17.054, 18.153], [5.658, 15.679, 18.193], [9.538, 14.304, 18.161], [6.952, 19.791, 18.182], [10.833, 18.42, 18.154], [8.238, 10.194, 20.3], [5.652, 8.823, 20.3], [9.531, 7.452, 20.3], [6.945, 12.937, 20.3], [10.823, 11.565, 20.3], [8.238, 17.05, 20.3], [5.652, 15.679, 20.3], [9.531, 14.308, 20.3], [6.945, 19.793, 20.3], [10.823, 18.421, 20.3], [7.592, 8.137, 20.3], [5.006, 6.766, 20.3], [8.884, 19.107, 20.3], [6.299, 10.88, 20.3], [10.177, 9.509, 20.3], [7.592, 14.994, 20.3], [5.006, 13.622, 20.3], [8.884, 12.251, 20.3], [6.299, 17.736, 20.3], [10.177, 16.365, 20.3], [10.177, 9.509, 22.413], [7.591, 8.137, 22.413], [5.006, 6.766, 22.413], [8.884, 12.251, 22.413], [6.299, 10.88, 22.413], [10.177, 16.365, 22.413], [7.591, 14.993, 22.413], [5.006, 13.622, 22.413], [8.884, 19.107, 22.413], [6.299, 17.736, 22.413], [8.238, 10.194, 22.413], [5.652, 8.823, 22.413], [9.531, 7.452, 22.413], [6.945, 12.937, 22.413], [10.823, 11.565, 22.413], [8.238, 17.05, 22.413], [5.652, 15.679, 22.413], [9.531, 14.308, 22.413], [6.945, 19.793, 22.413], [10.823, 18.421, 22.413]]}, "notes_on_the_results": {"warnings": ["The ceramic's top, from which the height is taken, is at its highest F, and 0.35 Å above the bare face's. Of the atoms in its outer 1 Å, 6 of 6 F have risen by 0.11 to 0.35 Å and 5 of 6 Na have risen by 0.10 to 0.20 Å. The rest have kept their heights within 0.1 Å.", "Relaxed from where they part, the two sides would give 0.92 J/m². The work to part is less, since a side lies lower when it's relaxed as it was first made."]}, "run_times": ["search of a film's placings with PET-MAD (152 atoms): 114 s on 16 vCPUs (AMD EPYC).", "r²SCAN+rVV10 relaxation of a slab, 5 runs (72 to 152 atoms): 39 to 648 s each on 16 vCPUs (AMD EPYC, Intel Xeon).", "r²SCAN+rVV10 levels of a slab (152 atoms): 76 s on 16 vCPUs (Intel Xeon)."]}